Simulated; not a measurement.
{"formula": "Y2OS2", "space_group": "P2_1/c", "property": "Seebeck coefficient against doping and temperature", "of": {"carriers": "holes"}, "method": {"name": "Boltzmann equation at a constant relaxation time, on r²SCAN's bands with spin–orbit coupling", "program": "The DFT code and BoltzTraP2 26.3.1", "known_error": "In our only tests with gaps over 1 eV in r²SCAN, on three oxides and TiCoSb, whose gaps reach 2.2 eV, it fell short of all 14 measured coefficients, typically by a third. Our checks add no k-points between the lines that a note describes, so a value can occasionally be off by several times what they show, above all where many bands cross near an edge, as in a supercell."}, "notes": ["Each mass is that of one parabolic band with as many holes and the same conductivity or Seebeck coefficient.", "The values without an axis are for grains of all orientations side by side. In so low a symmetry the axes are the conductivity's principal ones, which are found anew at each doping and temperature.", "While one sign of carrier conducts, the coefficient depends on how the relaxation time changes with energy, and not on its length. The second set of values has scattering in proportion to the density of states, which in doped crystals missed measurements by more, nearly always falling short, and sometimes had the wrong sign.", "Doping only moves the Fermi level in the static crystal's bands, which is crude at 10²¹ per cm³. Phonon drag and polarons are left out, and whether the crystal can be so doped or so heated isn't calculated.", "The remaining notes are on the crystal's structure and ground state.", "The gap in r²SCAN is typically 20 to 30% too narrow, by our tests."], "caution": "Some of these results are doubtful; see the notes after them.", "structure": {"cell": {"a": 8.282, "b": 6.89, "c": 6.866, "beta": 99.48}, "sites": [["Y", "4e", 0.0757, 0.1444, 0.3217], ["Y", "4e", 0.3612, 0.5541, 0.2497], ["O", "4e", 0.1166, 0.0872, 0.6494], ["S", "4e", 0.1801, 0.6335, 0.5758], ["S", "4e", 0.4241, 0.2234, 0.4694]], "relaxed_in": "r²SCAN", "starting_structure": "a measured one from the Crystallography Open Database"}, "values": {"net_doping_per_cm3": [1e+18, 1e+19, 1e+20, 1e+21], "seebeck_coefficient_microvolt_per_K": {"300 K": [541, 346, 174, 62], "600 K": [667, 469, 279, 124], "900 K": [740, 542, 346, 172]}, "seebeck_coefficient_with_scattering_by_density_of_states_microvolt_per_K": {"300 K": [458, 263, 92, 13], "600 K": [571, 374, 185, 43], "900 K": [643, 445, 251, 83]}, "seebeck_coefficient_by_axis_microvolt_per_K": {"best conducting": {"300 K": [543, 348, 177, 57], "600 K": [665, 468, 276, 116], "900 K": [733, 535, 340, 163]}, "second": {"300 K": [528, 332, 180, 81], "600 K": [689, 492, 302, 153], "900 K": [768, 570, 375, 199]}, "third": {"300 K": [548, 353, 153, 67], "600 K": [649, 451, 262, 127], "900 K": [732, 534, 341, 177]}}, "conductivity_over_relaxation_time_1e18_per_ohm_m_s": {"300 K": [0.024, 0.24, 2.1, 14], "600 K": [0.017, 0.17, 1.6, 12], "900 K": [0.013, 0.13, 1.2, 10]}, "conductivity_over_relaxation_time_by_axis_1e18_per_ohm_m_s": {"best conducting": {"300 K": [0.051, 0.5, 4.6, 31], "600 K": [0.036, 0.36, 3.5, 26], "900 K": [0.027, 0.27, 2.6, 21]}, "second": {"300 K": [0.011, 0.1, 0.94, 7.0], "600 K": [0.0081, 0.081, 0.78, 6.8], "900 K": [0.0069, 0.069, 0.68, 6.2]}, "third": {"300 K": [0.01, 0.1, 0.88, 4.1], "600 K": [0.0065, 0.065, 0.6, 3.9], "900 K": [0.0046, 0.046, 0.44, 3.5]}}, "fermi_level_below_the_valence_band_top_eV": {"300 K": [-0.1, -0.03, 0.04, 0.17], "600 K": [-0.27, -0.15, -0.02, 0.14], "900 K": [-0.47, -0.29, -0.11, 0.1]}, "conductivity_mass_in_electron_masses": {"300 K": [1.2, 1.2, 1.3, 2.0], "600 K": [1.7, 1.7, 1.8, 2.3], "900 K": [2.2, 2.2, 2.3, 2.7]}, "seebeck_mass_in_electron_masses": {"300 K": [1.5, 1.5, 1.7, 2.1], "600 K": [1.9, 1.9, 2.0, 2.4], "900 K": [2.2, 2.2, 2.3, 2.5]}, "highest_power_factor_over_relaxation_time_1e10_W_per_m_K2_s": {"300 K": 7.2, "600 K": 19, "900 K": 30}, "doping_at_that_power_factor_per_cm3": {"300 K": 3e+20, "600 K": 7e+20, "900 K": 1e+21}, "seebeck_coefficient_at_that_power_factor_microvolt_per_K": {"300 K": 117, "600 K": 141, "900 K": 172}, "gap_of_these_bands_eV": 2.94}, "ground_state": {"method": "r²SCAN", "program": "dft", "energy_above_hull_meV_per_atom": 11, "magnetic_order": "none"}, "notes_on_the_results": {"notes": ["The bands have a gap of 2.94 eV, against a gap of 2.95 eV without spin–orbit coupling.", "Within 0.3 eV of their top, the valence bands have maxima at Γ (one valley), at Γ (one valley, 0.17 eV lower) and at Γ (one valley, 0.29 eV lower).", "The sums count the calculated bands' states within 1.2 eV of the band edges, with BoltzTraP2's limit on the Fermi function's argument (fd._FD_XMAX) set to 60. For the second set, our script finds the mean squared velocity at each energy in bins of 0.005 meV, on up to eight randomly shifted k-meshes.", "BoltzTraP2 interpolated the bands from 1,081 k-points that symmetry leaves distinct, and misses further points near the edges by about 1 meV. The crystal's lattice planes lie up to 8.2 Å apart, so each k-point near a band edge was put on a line of 16 across the zone, at right angles to those planes. As a check, the sums were repeated with lines of half as many, and with a Fourier series that is smoother from one line to the next, each time with other random shifts. That changes the given tables of Seebeck coefficients and conductivities by 2% or less, with a coefficient's size taken as at least 86 μV/K and at most 500.", "The highest power factor is sought among the dopings of 10¹⁷ to 10²¹ per cm³ that give the coefficient the carriers' own sign, and leave the Fermi level within 0.5 eV of the gap. At 900 K it is still rising at one of those limits."]}, "run_times": {"this_property": ["r²SCAN+SOC single point with band energies, 7 runs (20 atoms, 24 k-points): from 34 s (bands at 33 k-points) to 5.3 min (bands at 216 k-points) on 16 vCPUs, summing to 22 min.", "BoltzTraP2, band interpolation and Boltzmann transport, 3 runs (20 atoms, 16 bands): from 17 s to 23 s (both of those: 1,081 irreducible k-points) on 4 vCPUs (AMD EPYC), summing to 58 s.", "BoltzTraP2, band interpolation and search for valleys (20 atoms, 16 bands, 224 irreducible k-points): 2 s on 4 vCPUs (AMD EPYC).", "Together these used 6.1 vCPU-hours."]}}